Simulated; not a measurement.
{"property": "hyperfine couplings of a paramagnetic defect, as ESR and ENDOR would see them", "host": "wurtzite GaN", "formula": "GaN", "defect": "Mn on a site of Ga next to a vacancy of Ga", "symbol": "Mn_Ga–v_Ga", "charge": -3, "spin_S": "2", "method": "Every coupling is calculated by DFT, and not measured, in the plane-wave PAW program VASP 6.6.1 (a patched build), with the tensors as in Szász, Hornos, Marsman and Gali (Phys. Rev. B 88, 075202). Each is under its method's name: the screened hybrid HSE06; DD-PBE0, an unscreened hybrid with a share of 1/ε∞ = 0.184 of exact exchange (with ε∞ from r²SCAN in our DFT code); the meta-GGA r²SCAN; or the GGA PBEsol. With less exact exchange a trapped carrier tends to spread further. The cell has 156 sites, on r²SCAN's lattice from our DFT code, with the Γ point alone, a cutoff of 405 eV and the PAW files Ga_d_GW, Mn_pv and N. The starting structure and the spin came from an earlier search over sites, shapes and spins, in r²SCAN and HSE06 in our DFT code. HSE06 relaxed it at that spin, aiming at forces under 0.05 eV/Å. Each method was then made self-consistent at that one structure and spin, from HSE06's orbitals. To show the one k-point's error, which is probably smaller in the hybrids, PBEsol was also run on a 2×2×2 Monkhorst–Pack mesh. The contact term includes VASP's perturbative term for the core's polarisation at Mn and N, which VASP finds with a GGA's potential in every method. It leaves out the frozen core's polarisation at Ga. No zero-field splitting is given, since this method can't give one for spins on heavier atoms or on separate anions. The calculation is scalar-relativistic, with no spin–orbit coupling, and so has no g shift and no orbital term. It has no vibrations either. Nuclear spins, moments and abundances are from EasySpin's table, after Stone (IAEA INDC(NDS)-0658 and 0650).", "lab_check": "For transition-metal guests' own nuclei, the method missed its check against 28 measured couplings: HSE06's median error in a coupling's size was 39%, with 8 within 30%. DD-PBE0's was 39%, r²SCAN's 51% and PBEsol's 48%. Even the 16 d³ and d⁵ ions of V to Fe, which have little orbital moment, were all too small in size in HSE06, by 30 to 57%. The 5 d⁷ and d⁸ ions of Co, Ni and Cu, whose orbital term is left out, were all too large, by 15 to 216%. For nuclei other than transition-metal guests' own, the method passed its check against 73 measured couplings of 45 centres: HSE06's median error in a coupling's size was 7%, with 65 within 30%. DD-PBE0's was 7%, r²SCAN's 10% and PBEsol's 19%. HSE06's median error in 16 measured quadrupole couplings' sizes was 8%, and 58 of 71 centres had the point group of their source's model. Signs weren't checked, and many of the measured values were read from abstracts or from others' tables. Another 8 measured centres have no finished calculation.", "known_error": "In tests in HSE06 on a few centres, the largest coupling of the atom with the most spin changed by up to 7% in a cell twice as large (5 centres, in SiC, AlN, Si₃N₄ and HfO₂), by up to 3% with a higher cutoff and finer grids (9 centres), and by under 1% when relaxed further (10). In the first two of those tests, weaker couplings changed by up to 11% and 6%. All of those were at the Γ point. For five more centres in smaller cells of InGaZnO₄, In₂O₃ and ZnO, three of them at a mean-value point, the higher cutoff and finer grids changed none by over 4%. In narrower gaps the spin reaches further, and the errors are larger: for Se⁺ in Si, in PBEsol, 512 sites on a mesh changed the nearest Si's coupling by about 20%, and a weaker one by over a factor of two. Each PAW file was tested on a few small radicals or free ions, against all-electron X2C in PySCF in the same functional, with the coupling's operator by our own code. Each isotope below has VASP's error in a for the worst test with s-like spin, and for the worst with pure p or d spin, whose a comes from polarisation alone, where there was such a test. Those errors are percentages of the all-electron HSE06 value, and a positive one lies on the side away from zero. With p or d spin, much of r²SCAN's and PBEsol's difference from HSE06 in a is this error in the core's treatment, so b and the atoms' spins compare the functionals more fairly. The field gradients weren't tested in that way. Quadrupole couplings of B, Zn, Ga, Ge and In may be somewhat off. Searching 61 defects again, with three times the random moves, found a lower state at 7 of their 183 stable charges (4%).", "definitions": "Couplings are for H = S·A·I, with the state's whole spin S, and include the sign of the isotope's magnetic moment. The isotropic part a is the contact term. The axial part b is half of the dipolar principal value of largest size, so an axial tensor has a + 2b along its axis and a − b across it. At g = 2, 28.0 MHz splits a line by 1 mT. Vzz is the electric field gradient's principal value of largest size, and η is |Vxx − Vyy|/|Vzz|. In the methods other than HSE06, b and Vzz are from the principal values whose axes lie nearest to HSE06's. An atom's spin is the net spin, in electrons, of all the space that is nearer to it than to any other atom, so a vacancy's is shared among its neighbours. The parts by angular momentum are those within its PAW sphere, which misses much of a diffuse orbital and can take in some of a neighbour's. Places are in Å from the defect's middle. They and the axes are in the Cartesian frame of the primitive cell below. A small v is a vacancy.", "notes": ["In HSE06 the opposed spins add to -0.26, with up to -0.26 on one atom. If that is a further unpaired electron, and not just polarisation, one determinant isn't a pure spin state, and these couplings lack the projection on to one, which can change them by a third or more.", "Spin lies in the d shell of Mn. Except in high-spin d⁵ and octahedral d³, the missing orbital term can change its couplings by up to a factor of three, or even their sign."], "structure_in_HSE06": {"in_words": "One Mn lies on a 4-fold site of Ga, with 4 N at 1.83 to 2.07 Å. A 4-fold site of Ga is empty, 3.04 Å from the Mn.", "atoms_as_element_x_y_z_spin": ["Mn 0.76 0.44 -1.24 4.00", "N 1.09 0.63 0.54 -0.26", "N -0.82 -0.47 -2.05 0.04", "N 2.46 -0.47 -1.99 0.04", "N 0.82 2.37 -2.00 0.04", "N -0.75 -2.45 0.53 0.00", "N -0.74 -0.43 3.39 -0.01", "N -2.51 0.58 0.53 0.00"]}, "spin_on_all_atoms_by_element": {"HSE06": {"Ga": 0.11, "Mn": 4.0, "N": -0.11}, "DD-PBE0": {"Ga": 0.12, "Mn": 3.91, "N": -0.03}, "r²SCAN": {"Ga": 0.13, "Mn": 3.83, "N": 0.04}, "PBEsol": {"Ga": 0.16, "Mn": 3.62, "N": 0.22}, "PBEsol on the mesh": {"Ga": 0.17, "Mn": 3.62, "N": 0.21}}, "isotopes": {"⁵⁵Mn": {"I": "5/2", "γ/2π_MHz/T": 10.529, "Q_barn": 0.33, "natural_abundance_percent": 100.0, "tests_on_radicals": {"with pure d spin": {"all_electron_a_in_HSE06_MHz": -291, "VASP's_error_percent": {"HSE06": -9, "r²SCAN": 13, "PBEsol": 0}}}}, "⁶⁹Ga": {"I": "3/2", "γ/2π_MHz/T": 10.248, "Q_barn": 0.171, "natural_abundance_percent": 60.108, "tests_on_radicals": {"with s-like spin": {"all_electron_a_in_HSE06_MHz": 1783, "VASP's_error_percent": {"HSE06": -1, "r²SCAN": -3, "PBEsol": 0}}, "with pure p spin": {"all_electron_a_in_HSE06_MHz": -310, "VASP's_error_percent": {"HSE06": 22, "r²SCAN": 31, "PBEsol": 5}}, "VASP's_error_in_b_in_HSE06_percent": -2}}, "¹⁴N": {"I": "1", "γ/2π_MHz/T": 3.078, "Q_barn": 0.02044, "natural_abundance_percent": 99.632, "tests_on_radicals": {"with s-like spin": {"all_electron_a_in_HSE06_MHz": 127, "VASP's_error_percent": {"HSE06": 2, "r²SCAN": 13, "PBEsol": 5}}, "with pure p spin": {"all_electron_a_in_HSE06_MHz": 26.2, "VASP's_error_percent": {"HSE06": 6, "r²SCAN": 67, "PBEsol": 22}}, "VASP's_error_in_b_in_HSE06_percent": 3}}}, "about_the_shells": "No symmetry was imposed on the runs. The approximate point group has those of the crystal's operations that keep the nearby atoms within 0.07 Å (0.2 Å in a flexible network, if its bonds match), and the main spins and their couplings within 15%, in HSE06 or on a mesh if one was run. Spins and tensors are averaged over it, since the supercell and its k-point often have less symmetry than the defect. Where they split like nuclei by more than that, the group found is too low. A shell is the nuclei of one element that lie about as far from the defect's middle and whose principal values match within about 5% of the largest, by symmetry or by chance. Its values are their mean, and its place, neighbours and axis are those of one of them. Only the defect's own atoms, those with the most spin and the most strongly coupled are given, and none that lies nearly as close to the defect's image in the next cell. The values are for one frozen structure, whose spin can be gathered on fewer atoms than ESR finds. A real centre that hops or tunnels between like distortions shows their average, and one on another of the host's sites may differ.", "approximate_point_group": "Cs", "shells": [{"nucleus": "⁵⁵Mn", "count": 1, "role": "the defect's own and the one with the most spin in HSE06", "place_Å": "0.76 0.44 -1.24", "neighbours": "4 N at 1.83 to 2.07 Å", "spin_on_each_atom": {"HSE06": 3.999, "DD-PBE0": 3.906, "r²SCAN": 3.833, "PBEsol": 3.621, "PBEsol on the mesh": 3.619}, "spin_in_its_sphere_in_HSE06": {"s": 0.026, "p": 0.072, "d": 3.787}, "isotropic_a_MHz": {"HSE06": -105, "DD-PBE0": -99.3, "r²SCAN": -69.6, "PBEsol": -78.1, "PBEsol on the mesh": -78.3}, "core's_part_of_a_in_HSE06_MHz": -245, "axial_b_MHz": {"HSE06": -19.1, "DD-PBE0": -20.1, "r²SCAN": -20.2, "PBEsol": -21.6, "PBEsol on the mesh": -21.6}, "principal_values_in_HSE06_MHz": [-143, -85.8, -85.2], "axis_of_b_in_HSE06": "0.61 0.35 0.71", "quadrupole_coupling_eQVzz/h_MHz": {"HSE06": -30.3, "DD-PBE0": -30.9, "r²SCAN": -33.5, "PBEsol": -35.2, "PBEsol on the mesh": -34.6}, "η_in_HSE06": 0.19}, {"nucleus": "⁶⁹Ga", "count": 2, "place_Å": "2.45 -0.44 1.26", "from_the_nearest_atom_with_the_most_spin_Å": 3.14, "neighbours": "4 N at 1.87 to 1.97 Å", "spin_on_each_atom": {"HSE06": 0.016, "DD-PBE0": 0.017, "r²SCAN": 0.019, "PBEsol": 0.021, "PBEsol on the mesh": 0.021}, "spin_in_its_sphere_in_HSE06": {"s": 0.008, "p": 0.013, "d": -0.002}, "isotropic_a_MHz": {"HSE06": 39.9, "DD-PBE0": 40.2, "r²SCAN": 45.1, "PBEsol": 44.4, "PBEsol on the mesh": 46.0}, "axial_b_MHz": {"HSE06": 1.7, "DD-PBE0": 1.77, "r²SCAN": 1.88, "PBEsol": 2.04, "PBEsol on the mesh": 2.0}, "principal_values_in_HSE06_MHz": [43.3, 39.1, 37.3], "axis_of_b_in_HSE06": "0.72 -0.61 0.33", "quadrupole_coupling_eQVzz/h_MHz": {"HSE06": -22.1, "DD-PBE0": -22.0, "r²SCAN": -21.6, "PBEsol": -20.7, "PBEsol on the mesh": -20.6}, "η_in_HSE06": 0.34}, {"nucleus": "⁶⁹Ga", "count": 1, "place_Å": "-0.77 -0.44 -3.95", "from_the_nearest_atom_with_the_most_spin_Å": 3.23, "neighbours": "4 N at 1.90 to 1.95 Å", "spin_on_each_atom": {"HSE06": 0.01, "DD-PBE0": 0.01, "r²SCAN": 0.011, "PBEsol": 0.013, "PBEsol on the mesh": 0.013}, "spin_in_its_sphere_in_HSE06": {"s": 0.004, "p": 0.005, "d": 0.002}, "isotropic_a_MHz": {"HSE06": 17.0, "DD-PBE0": 18.0, "r²SCAN": 20.6, "PBEsol": 23.0, "PBEsol on the mesh": 23.8}, "axial_b_MHz": {"HSE06": 0.98, "DD-PBE0": 1.01, "r²SCAN": 1.05, "PBEsol": 1.12, "PBEsol on the mesh": 1.09}, "principal_values_in_HSE06_MHz": [19.0, 16.4, 15.7], "axis_of_b_in_HSE06": "-0.02 -0.01 1.00", "quadrupole_coupling_eQVzz/h_MHz": {"HSE06": -11.9, "DD-PBE0": -11.6, "r²SCAN": -11.1, "PBEsol": -10.7, "PBEsol on the mesh": -10.6}, "η_in_HSE06": 0.05}, {"nucleus": "⁶⁹Ga", "count": 2, "place_Å": "-2.35 0.47 -1.31", "from_the_nearest_atom_with_the_most_spin_Å": 3.11, "neighbours": "4 N at 1.85 to 1.99 Å", "spin_on_each_atom": {"HSE06": 0.008, "DD-PBE0": 0.008, "r²SCAN": 0.009, "PBEsol": 0.011, "PBEsol on the mesh": 0.011}, "spin_in_its_sphere_in_HSE06": {"s": 0.002, "p": 0.003, "d": 0.002}, "isotropic_a_MHz": {"HSE06": 11.1, "DD-PBE0": 11.6, "r²SCAN": 13.2, "PBEsol": 14.3, "PBEsol on the mesh": 15.3}, "axial_b_MHz": {"HSE06": 0.79, "DD-PBE0": 0.8, "r²SCAN": 0.79, "PBEsol": 0.88, "PBEsol on the mesh": 0.87}, "principal_values_in_HSE06_MHz": [12.6, 10.6, 9.93], "axis_of_b_in_HSE06": "0.93 -0.25 -0.27", "quadrupole_coupling_eQVzz/h_MHz": {"HSE06": -32.9, "DD-PBE0": -32.6, "r²SCAN": -31.7, "PBEsol": -31.2, "PBEsol on the mesh": -31.1}, "η_in_HSE06": 0.27}, {"nucleus": "⁶⁹Ga", "count": 2, "place_Å": "4.00 0.47 -1.33", "from_the_nearest_atom_with_the_most_spin_Å": 3.24, "neighbours": "4 N at 1.92 to 1.96 Å", "spin_on_each_atom": {"HSE06": 0.008, "DD-PBE0": 0.008, "r²SCAN": 0.008, "PBEsol": 0.009, "PBEsol on the mesh": 0.01}, "spin_in_its_sphere_in_HSE06": {"s": 0.002, "p": 0.003, "d": 0.002}, "isotropic_a_MHz": {"HSE06": 10.7, "DD-PBE0": 11.3, "r²SCAN": 12.6, "PBEsol": 14.0, "PBEsol on the mesh": 14.5}, "axial_b_MHz": {"HSE06": 0.63, "DD-PBE0": 0.64, "r²SCAN": 0.61, "PBEsol": 0.65, "PBEsol on the mesh": 0.64}, "principal_values_in_HSE06_MHz": [11.9, 10.4, 9.67], "axis_of_b_in_HSE06": "0.93 0.31 0.22", "quadrupole_coupling_eQVzz/h_MHz": {"HSE06": -10.6, "DD-PBE0": -10.4, "r²SCAN": -9.97, "PBEsol": -9.44, "PBEsol on the mesh": -9.49}, "η_in_HSE06": 0.23}, {"nucleus": "⁶⁹Ga", "count": 2, "place_Å": "2.41 -0.44 -3.92", "from_the_nearest_atom_with_the_most_spin_Å": 3.27, "neighbours": "4 N at 1.93 to 1.96 Å", "spin_on_each_atom": {"HSE06": 0.006, "DD-PBE0": 0.006, "r²SCAN": 0.007, "PBEsol": 0.009, "PBEsol on the mesh": 0.009}, "spin_in_its_sphere_in_HSE06": {"s": 0.002, "p": 0.003, "d": 0.001}, "isotropic_a_MHz": {"HSE06": 9.76, "DD-PBE0": 10.4, "r²SCAN": 12.1, "PBEsol": 14.0, "PBEsol on the mesh": 14.6}, "axial_b_MHz": {"HSE06": 0.68, "DD-PBE0": 0.69, "r²SCAN": 0.66, "PBEsol": 0.73, "PBEsol on the mesh": 0.71}, "principal_values_in_HSE06_MHz": [11.1, 9.39, 8.77], "axis_of_b_in_HSE06": "-0.25 0.14 0.96", "quadrupole_coupling_eQVzz/h_MHz": {"HSE06": -7.64, "DD-PBE0": -7.47, "r²SCAN": -7.17, "PBEsol": -6.98, "PBEsol on the mesh": -6.86}, "η_in_HSE06": 0.3}, {"nucleus": "⁶⁹Ga", "count": 2, "place_Å": "-0.76 3.24 -1.35", "from_the_nearest_atom_with_the_most_spin_Å": 3.19, "neighbours": "4 N at 1.92 to 1.96 Å", "spin_on_each_atom": {"HSE06": 0.009, "DD-PBE0": 0.01, "r²SCAN": 0.011, "PBEsol": 0.014, "PBEsol on the mesh": 0.014}, "spin_in_its_sphere_in_HSE06": {"s": 0.002, "p": 0.003, "d": 0.003}, "isotropic_a_MHz": {"HSE06": 8.97, "DD-PBE0": 9.59, "r²SCAN": 10.7, "PBEsol": 12.3, "PBEsol on the mesh": 13.5}, "axial_b_MHz": {"HSE06": 0.66, "DD-PBE0": 0.67, "r²SCAN": 0.66, "PBEsol": 0.72, "PBEsol on the mesh": 0.71}, "principal_values_in_HSE06_MHz": [10.3, 8.84, 7.77], "quadrupole_coupling_eQVzz/h_MHz": {"HSE06": -7.83, "DD-PBE0": -7.59, "r²SCAN": -7.29, "PBEsol": -6.81, "PBEsol on the mesh": -6.81}, "η_in_HSE06": 0.65}, {"nucleus": "¹⁴N", "count": 1, "place_Å": "1.09 0.63 0.54", "from_the_nearest_atom_with_the_most_spin_Å": 1.83, "neighbours": "1 Mn at 1.83 Å and 2 Ga at 1.87 Å", "spin_on_each_atom": {"HSE06": -0.255, "DD-PBE0": -0.195, "r²SCAN": -0.158, "PBEsol": -0.051, "PBEsol on the mesh": -0.053}, "spin_in_its_sphere_in_HSE06": {"s": -0.006, "p": -0.205}, "isotropic_a_MHz": {"HSE06": -0.91, "DD-PBE0": 0.0, "r²SCAN": -0.49, "PBEsol": 1.49, "PBEsol on the mesh": 1.7}, "core's_part_of_a_in_HSE06_MHz": 3.75, "axial_b_MHz": {"HSE06": -4.62, "DD-PBE0": -4.03, "r²SCAN": -3.71, "PBEsol": -2.65, "PBEsol on the mesh": -2.62}, "principal_values_in_HSE06_MHz": [-10.1, 4.5, 2.91], "axis_of_b_in_HSE06": "0.68 0.39 -0.62", "quadrupole_coupling_eQVzz/h_MHz": {"HSE06": -2.03, "DD-PBE0": -1.86, "r²SCAN": -1.71, "PBEsol": -1.43, "PBEsol on the mesh": -1.42}, "η_in_HSE06": 0.88}], "agreement_between_methods": {"about": "Each is against HSE06. The overlap is 1 − Σ|s − s′|/Σ(|s| + |s′|) over all atoms, and is 1 where their spins are the same. The counts and the mean are over the shells above that have a principal value of 5 MHz or more in HSE06, and the mean is of the changes' sizes, in the principal value whose axis lies nearest to that of HSE06's largest.", "DD-PBE0": {"overlap_of_the_atoms'_spins": 0.98, "shells_with_the_same_sign_of_a": "7 of 8", "same_strongest_shell": true, "mean_change_in_the_largest_principal_value_percent": 6}, "r²SCAN": {"overlap_of_the_atoms'_spins": 0.96, "shells_with_the_same_sign_of_a": "8 of 8", "same_strongest_shell": true, "mean_change_in_the_largest_principal_value_percent": 18}, "PBEsol": {"overlap_of_the_atoms'_spins": 0.91, "shells_with_the_same_sign_of_a": "7 of 8", "same_strongest_shell": true, "mean_change_in_the_largest_principal_value_percent": 31}}, "host_crystal": {"space_group": "P6_3mc", "primitive_cell_Å": ["3.1839 0.0000 0.0000", "-1.5920 2.7574 0.0000", "0.0000 0.0000 5.1846"], "supercell_matrix": [[3, -1, 1], [-2, -3, 2], [1, -2, -2]], "nearest_image_Å": 12.6}, "run_times": ["a rough start in PBEsol or PBEsol+U, an HSE06 relaxation, and the couplings in HSE06 and then in the three other methods, and in PBEsol on a mesh, in VASP (155 atoms): 8,351 s on 32 vCPUs (AMD EPYC)."]}